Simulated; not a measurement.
{"formula": "CeZnIn", "space_group": "P6_3/mmc", "property": "altermagnetism and spin splitting", "method": {"name": "r²SCAN", "program": "dft", "known_error": "Its classing of a given order agreed with a second analysis for all 137 antiferromagnets in our tests, so it is as sure as the calculated order and structure."}, "notes": ["The remaining notes are on the crystal's structure and ground state.", "A real form can lie above another if it is made at high pressure or temperature. DFT can also misrank two forms, as r²SCAN puts rutile above anatase, and hcp Co above bcc.", "r²SCAN leaves the 4f electron of trivalent Ce at the Fermi level, which can make an insulator a metal. A partly filled 4f shell has several states in r²SCAN, and a calculation can end in one that is up to 0.1 eV per atom above the lowest.", "r²SCAN can give a metal moments that are too large, or that the real one lacks, and can choose the wrong order."], "structure": {"cell": {"a": 4.74, "c": 7.672}, "sites": [["Ce", "2a", 0, 0, 0], ["Zn", "2c", "1/3", "2/3", 0.25], ["In", "2d", "1/3", "2/3", 0.75]], "relaxed_in": "r²SCAN", "starting_structure": "a calculated one from the Materials Project"}, "values": {"is_altermagnet": false, "largest_spin_moment_within_a_sphere_μB": 1.13}, "ground_state": {"method": "r²SCAN", "program": "dft", "energy_above_hull_meV_per_atom": 37, "magnetic_order": "antiferromagnetic"}, "notes_on_the_results": {"notes": ["In the calculated order, spins are parallel out to 3.84 Å, and opposed in 2/3 of the Ce–Ce pairs at 4.74 Å and in 2/3 at 6.10 Å. The real crystal's pattern can be another.", "It isn't an altermagnet, since a translation takes one spin's atoms to the other's, which makes the two spins' bands the same at every k-point. None of the orders that were searched is one.", "The remaining notes are on the crystal's structure and ground state.", "The crystal lies 37 meV per atom above another structure of this formula, one from OQMD in space group P6_3mc."]}}